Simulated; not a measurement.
{"formula": "In", "space_group": "I4/mmm", "property": "dilute substitutional solute", "of": {"solute": "Ag"}, "method": {"name": "r²SCAN supercell, relaxed in a fixed cell and corrected for its strain", "program": "dft", "known_error": "In pure non-magnetic metals, plain r²SCAN missed 22 measured heats of solution by 0.13 eV on average and up to 0.5, 32 changes of volume by 0.6 Å³ and up to 3.8, with transition metals' the worst, and 18 bindings with a vacancy by 0.07 eV and up to 0.2, and all three heats at saturation were 0.3 to 0.7 eV too high."}, "notes": ["One atom of Ag took the place of one of In in a supercell of 48 atoms that repeats every 9.3 Å, and the atoms were relaxed in the fixed cell.", "No site between the atoms was calculated. Each relaxation kept its starting symmetry, so a lower form with less would have been missed. Zero-point motion and the entropy of vibrations are left out."], "structure": {"cell": {"a": 3.286, "c": 4.872}, "sites": [["In", "2a", 0, 0, 0]], "relaxed_in": "r²SCAN", "starting_structure": "a measured one from the Crystallography Open Database"}, "values": {"replaces": "In", "heat_of_solution_from_its_element_eV": 0.15, "heat_of_solution_at_saturation_eV": 0.35, "change_of_volume_Å3_per_solute_atom": -12.0, "strongest_binding_with_a_neighbouring_vacancy_eV": null}, "ground_state": {"method": "r²SCAN", "program": "dft", "energy_above_hull_meV_per_atom": 0, "magnetic_order": "none"}, "notes_on_the_results": {"notes": ["With a vacancy of In at 3.37 Å, a check fails. Of the 24 atoms over 5.7 Å away, it moves 19 by more than the 0.5 Å that is allowed. The largest such move is In's 2.23 Å, so the supercell may be too small for it, or the crystal unstable. With the atom put back, the supercell doesn't return to the crystal's state, but stays 0.57 eV above it. So any figure below for the binding energy is only as calculated, and doesn't count as a value.", "Its heat of solution is 0.15 eV, counted from fcc Ag (space group Fm-3m). At saturation the heat is 0.35 eV, with a chemical potential, counted from the element at 0 K, of −0.20 eV for Ag, in equilibrium with solid AgIn₂ (structure by analogy). That heat depends on how stable solid AgIn₂ really is, for which only a predicted structure was used. The higher that is, the less dissolves.", "Relaxing moves the nearest atoms: 12 In by 0.09 Å inwards on average. By the cell's stress and the host's bulk modulus, each atom of Ag would shrink the crystal by 12.0 Å³, or 46% of a mean atom's volume. The Ag has next to no moment.", "Its binding energy with a vacancy of In at 3.29 Å is −0.05 eV, so they repel. There the Ag moves 0.11 Å away from the empty site. With other neighbours it is −0.11 eV for In at 3.37 Å. Each is counted from the solute and the vacancy in cells of their own, with every cell corrected for its strain."]}, "run_times": {"this_property": ["Choice of a supercell: 3 s on 16 vCPUs (Intel Xeon).", "r²SCAN single point, 3 runs (1 atom, 6,144 k-points): 31 to 36 s each on 4 vCPUs (AMD EPYC), summing to 1.7 min.", "r²SCAN single point, 8 runs: from 35 s (48 atoms, 18 k-points, spin-polarised) to 3.3 min (48 atoms, 128 k-points) on 16 vCPUs, summing to 12 min.", "r²SCAN relaxation in a fixed cell, 8 runs (18 k-points): from 24 s (48 atoms, 4 steps) to 3.7 min (47 atoms, 21 steps) on 16 vCPUs (AMD EPYC), summing to 11 min.", "Together these used 6.3 vCPU-hours.", "Its runs, timed or not, include those on the perfect crystal, but not any shared ones behind its elements' energies and its competing phases."]}}